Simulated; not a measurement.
{"formula": "BaBrCl", "space_group": "Pnma", "property": "large polarons", "method": {"name": "r²SCAN+rVV10, by Fröhlich's model and Feynman's solution of it, from the band masses, the Born charges and the vibrations at Γ, with the response to a field in r²SCAN", "program": "dft", "known_error": "In our tests on six simple semiconductors and halides, the electrons' coupling lay within 20% of the value that follows from measurements in five (listed by Devreese, arXiv:cond-mat/0004497) and was half of it in CuCl (whose measured phonon we took from memory), and holes, edges of d or f bands and compounds of Pb, Bi or Po weren't tested."}, "notes": ["Spin–orbit coupling is left out. Where an edge is made of the levels of Br, other than s levels, it can change that carrier's mass severalfold, and the other values change with the mass.", "Masses are in electron masses, at the polar phonons' energy from each band edge, and α is the Fröhlich coupling. The model leaves out short-range forces, which can trap a carrier whatever its α.", "Here k is in the reciprocal vectors of the cell that is given.", "The remaining notes are on the crystal's structure and ground state.", "The gap of a halide in r²SCAN+rVV10 is typically 25 to 35% too narrow, by our tests."], "caution": "Some of these results are doubtful; see the notes after them.", "structure": {"cell": {"a": 7.928, "b": 4.918, "c": 9.944}, "sites": [["Ba", "4c", 0.23, 0.25, 0.1059], ["Br", "4c", 0.1432, 0.25, 0.4202], ["Cl", "4c", 0.5156, 0.25, 0.661]], "relaxed_in": "r²SCAN+rVV10", "starting_structure": "a calculated one from the Materials Project"}, "values": {"electron_frohlich_coupling": null, "electron_polaron_binding_meV": null, "electron_polaron_mass_m_e": null, "hole_frohlich_coupling": null, "hole_polaron_binding_meV": null, "hole_polaron_mass_m_e": null, "mean_longitudinal_polar_phonon_meV": null}, "ground_state": {"method": "r²SCAN+rVV10", "program": "dft", "energy_above_hull_meV_per_atom": 82, "magnetic_order": "none"}, "notes_on_the_results": {"notes": ["A polar vibration is so soft that the coupling depends on small errors in the forces. The lowest polar one lies at 24 cm⁻¹, and its kinetic energy is 47% Ba, 33% Br and 20% Cl. Adding (2.5 meV)² to the square of each vibration's energy changes the coupling by more than our limit of 8%.", "ε∞ is 3.19 and ε₀ is 10.3, and 1/ε∞ − 1/ε₀, as a mean over directions, is 0.215. The longitudinal polar modes that screen most lie between 7 and 23 meV. One mean stands for them only roughly. Of all this, only ε∞ counts as a value.", "Electrons, at Γ: the conductivity mass is 0.80, and α uses ⟨√m⟩² = 0.83. Summed over the polar modes, α is 5.68, and with a mean phonon of 17 meV the length √(ħ/2mω) is 16.2 Å. The polaron is bound by 110 meV, and its mass is 6.0. The polaron's binding and mass are unsure, since so strongly coupled a carrier may well trap itself and hop, which a large polaron's model doesn't describe. None of these numbers for the electrons counts as a value, since they rest on that soft vibration.", "Holes, at a point near k = (0.48, 0.3, 0): the conductivity mass is 2.3, and α uses ⟨√m⟩² = 2.5, over 2 bands. Summed over the polar modes, α is 10.19, and with a mean phonon of 17 meV the length √(ħ/2mω) is 9.5 Å. The polaron is bound by 235 meV, and its mass is 460. With the band's anisotropy, the coupling is taken to add to the polaron's mass as α = 11.24 would in a round band. The bands' mixing, which is left out, would make the polaron heavier. By direction and band, the masses run from about 0.72 to 8.6 or more, so one mass stands for them only roughly. The polaron's binding and mass are unsure, since so strongly coupled a carrier may well trap itself and hop, which a large polaron's model doesn't describe. At 0.47 Å⁻¹ from this edge the band is still within 0.03 eV of it, where even the heaviest fitted mass would put it 0.10 eV away. So the band is flatter along that way than the model takes it to be, or has another valley there, and these carriers' values are rough. Another valley at Γ, 0.06 eV further from the gap, is left out. None of these numbers for the holes counts as a value, since they rest on that soft vibration.", "The remaining notes are on the crystal's structure and ground state.", "The crystal lies 82 meV per atom above another structure of this formula, one from the Materials Project in space group Pnma too but with its atoms arranged differently."]}, "run_times": {"this_property": ["r²SCAN+rVV10 finite-difference Γ-point phonons with their ground state (12 atoms, 45 k-points): 64 s on 16 vCPUs (Intel Xeon).", "r²SCAN DFPT permittivity and Born charges with their ground state (12 atoms, 45 k-points, further k-points of its own for the field's response): 19 s on 16 vCPUs (AMD EPYC).", "r²SCAN+rVV10 single point with band energies, 2 runs (12 atoms, 45 k-points): 12 s (bands at 56 k-points) and 23 s (bands at 197 k-points) on 16 vCPUs (Intel Xeon).", "r²SCAN+rVV10 single point with band energies, 3 runs (12 atoms, 45 k-points): from 18 s (bands at 1 k-point) to 24 s (bands at 14 k-points) on 4 vCPUs (Intel Xeon), summing to 61 s.", "Together these used 36 vCPU-minutes."]}}